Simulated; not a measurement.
{"formula": "C5H10ClN3", "space_group": "P2_12_12_1", "property": "relaxed structure and formation energy", "method": {"name": "r²SCAN+rVV10", "program": "dft", "known_error": "On molecular and organic crystals with hydrogen in our tests, none with a Hubbard U, it put 14 formation energies 0.1 eV per atom below their measured enthalpies, and made volumes 5% too small, on average. Its competing phases and elements may have used any of our builds. Put on one zero, their energies agreed within 0.13 meV per atom in nine of ten, but about one magnetic run in fifty ended in another state."}, "notes": ["The hull is built from a list of measured and predicted phases of these elements, in the same method. Most of those were relaxed by a learned potential and then loosely by DFT, which in a few left the potential's cell as it was.", "The formation energy leaves out zero-point energy, which matters with so much hydrogen, and in our tests those of compounds rich in N–H bonds lay 0.06 to 0.19 eV per atom below their measured enthalpies.", "The cohesive energy is relative to free atoms, and not to free molecules.", "An organic compound can lie far above the hull and still keep, since its bonds change only over high barriers.", "The groups are judged by their atoms' distances, and leave out bonds to metals.", "A label such as C1 counts that element's sites, in the structure's order.", "The formation energy is relative to graphite, H₂ molecules, N₂ molecules and Cl₂ molecules.", "Our list of phases has no other structure of this formula, so none was compared.", "In a crystal of molecules, the gap in r²SCAN+rVV10 was typically 35 to 45% narrower than by G₀W₀ in our tests."], "values": {"formation_energy_eV_per_atom": -0.196, "energy_above_hull_meV_per_atom": 181, "cohesive_energy_eV_per_atom": 4.28, "band_gap_eV": 5.16, "gap_is_direct": true, "least_direct_gap_eV": 5.16, "density_g_per_cm3": 1.42, "volume_Å3_per_atom": 9.06, "magnetic_order": "none", "covalent_groups_of_non_metals_per_formula_unit": {"C5H10N3": 1}, "dimensions_of_bonding": 0, "is_polar": false, "nearest_neighbours_Å": {"H–N": 1.04, "C–H": 1.08, "C–N": 1.33, "N–N": 1.35, "H–Cl": 2.07}, "neighbours": {"C1 and C5": "2 H at 1.09 Å (109 to 110° apart), 1 N at 1.45 to 1.48 Å and 1 C at 1.51 Å (N–C–C 112 to 113°)", "C2": "1 H at 1.08 Å and 2 C at 1.38 and 1.40 Å (C–C–C 105°)", "C3 and C4": "1 H at 1.08 Å, 1 N at 1.33 to 1.35 Å and 1 C at 1.38 to 1.40 Å (N–C–C 107 to 111°)", "H1 and H6": "1 N at 1.04 to 1.05 Å, facing 1 Cl at 2.07 to 2.17 Å (N–H···Cl 157 to 163°)", "H2, H3, H4, H7, H8, H9 and H10": "1 C at 1.08 to 1.09 Å", "H5": "1 N at 1.04 Å, facing 1 N at 1.84 Å (N–H···N 162°)", "N1": "1 N at 1.35 Å and 2 C at 1.35 and 1.45 Å", "N2": "3 H (2 at 1.04 and 1 at 1.05 Å) and 1 C at 1.48 Å", "N3": "1 C at 1.33 Å and 1 N at 1.35 Å (C–N–N 105°)", "Cl": "1 H at 2.07 Å"}, "lowest_mixture_of_other_formulas": [{"formula": "NH3", "space_group": "P2_13", "share_of_atoms": 0.421, "formation_energy_eV_per_atom": -0.365, "structure_is_from": "the Materials Project"}, {"formula": "NH4Cl", "space_group": "P-43m", "share_of_atoms": 0.316, "formation_energy_eV_per_atom": -0.706, "structure_is_from": "the Materials Project"}, {"formula": "C", "share_of_atoms": 0.263}], "energy_above_that_mixture_meV_per_atom": 181}, "measured": ["Measured at 100 K: a = 6.963 Å, b = 9.373 Å and c = 10.942 Å (Guzei et al., Acta Crystallographica C, 2010; COD 2017613). The relaxed volume is 3.5% smaller. In the measured cell, the relaxed fractional coordinates put every atom but H within 0.05 Å of its measured place, and every H within 0.23 Å. A measured place of H is often rough, above all where it was found with X-rays, which hardly see H and put it too near the atom that it is bonded to.", "Measured: volume 9.40 Å³/atom (100 K, diffraction)."], "structure": {"cell": {"a": 6.892, "b": 9.219, "c": 10.842}, "sites": [["C", "4a", 0.1468, 0.0421, 0.0734], ["C", "4a", 0.1506, 0.4073, 0.025], ["C", "4a", 0.1525, 0.3665, 0.9006], ["C", "4a", 0.1612, 0.5506, 0.5501], ["C", "4a", 0.189, 0.9265, 0.1687], ["H", "4a", 0.0528, 0.2912, 0.365], ["H", "4a", 0.0364, 0.3263, 0.8427], ["H", "4a", 0.0307, 0.4036, 0.0885], ["H", "4a", 0.0928, 0.5111, 0.6331], ["H", "4a", 0.1314, 0.7081, 0.2023], ["H", "4a", 0.1406, 0.7534, 0.0477], ["H", "4a", 0.1341, 0.9595, 0.2586], ["H", "4a", 0.1545, 0.0898, 0.6754], ["H", "4a", 0.205, 0.0106, -0.0162], ["H", "4a", 0.2142, 0.1432, 0.1035], ["N", "4a", 0.0593, 0.5667, 0.4447], ["N", "4a", 0.0987, 0.7857, 0.1355], ["N", "4a", 0.1708, 0.6179, 0.352], ["Cl", "4a", 0.1564, 0.7606, 0.8481]], "relaxed_in": "r²SCAN+rVV10", "before_relaxation": {"source": "a measured one from the Crystallography Open Database", "space_group": "P2_12_12_1", "cell": {"a": 6.963, "b": 9.373, "c": 10.942}, "sites": [["C", "4a", 0.1453, 0.0414, 0.076], ["C", "4a", 0.154, 0.4063, 0.0213], ["C", "4a", 0.1557, 0.3665, 0.8978], ["C", "4a", 0.1611, 0.5517, 0.5466], ["C", "4a", 0.1847, 0.925, 0.1693], ["H", "4a", 0.022, 0.2951, 0.3681], ["H", "4a", 0.053, 0.3308, 0.8487], ["H", "4a", 0.054, 0.4062, 0.0779], ["H", "4a", 0.105, 0.5217, 0.6194], ["H", "4a", 0.122, 0.7206, 0.1872], ["H", "4a", 0.128, 0.7556, 0.063], ["H", "4a", 0.138, 0.9488, 0.2466], ["H", "4a", 0.187, 0.0916, 0.6751], ["H", "4a", 0.193, 0.0208, 0.0007], ["H", "4a", 0.206, 0.1254, 0.1071], ["N", "4a", 0.0593, 0.5669, 0.442], ["N", "4a", 0.0937, 0.7875, 0.1339], ["N", "4a", 0.1694, 0.6179, 0.3494], ["Cl", "4a", 0.1543, 0.7622, 0.8492]]}}, "notes_on_the_results": {"notes": ["DFT reaches this structure both by itself and after a learned potential has taken the relaxation's first steps. No distortion of lower symmetry was looked for, except any that an order of spins or orbitals brings, so the crystal may be unstable against one.", "The strongest bonds, judged by their lengths, form separate C₅H₁₀N₃ groups and single Cl atoms, and the shortest contact between those is H–N at 1.84 Å. That joins two of one kind of part, and not parts of different kinds. Between atoms other than H it is N–N at 2.86 Å.", "No moments survive from a start with parallel spins.", "The band gap is direct, at Γ."]}, "run_times": {"relaxation_and_ground_state": ["The learned potential PET-MAD, first guess at the structure, which DFT may not use (76 atoms): 40 s on 4 vCPUs (AMD EPYC).", "r²SCAN+rVV10 single point, 2 runs (76 atoms, 16 k-points, spin-polarised): 20 to 29 s each on 16 vCPUs (Intel Xeon).", "r²SCAN+rVV10 relaxation, 4 runs (76 atoms): from 13 s (60 k-points, 2 steps) to 59 s (16 k-points, 14 steps) on 16 vCPUs, summing to 2.2 min.", "r²SCAN+rVV10 single point with band energies, 2 runs (76 atoms, 16 k-points): 7 s (bands at 4 k-points) and 61 s (bands at 40 k-points) on 16 vCPUs.", "Together these used 70 vCPU-minutes."]}}